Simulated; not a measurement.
{"formula": "DyAu2Si2", "space_group": "I4/mmm", "property": "orbital make-up of the electronic states", "method": {"name": "r²SCAN, with Löwdin's projections of the states", "program": "our DFT code", "known_error": "In our tests on 61 crystals, our DFT code and VASP agreed within 0.05 eV on a centre and 1 point on a share nine times in ten, but another choice of orbitals often changes a share by 10 to 60% of itself, and typically moves a centre by 0.1 eV, or by 0.3 for an early metal's d and 0.7 for a metal's p."}, "notes": ["Our DFT code projects the states on free atoms' orbitals, made orthogonal by Löwdin's method, and our own script averages over energy, so counts and shares are approximate.", "A shell's centre is the mean energy of the middle 80% of its filled states, over all its element's atoms, and its marks are the means around their 10% and 90% points. Its count includes its share of the bonds, so a formally empty shell has one too.", "Energies are from the Fermi level, and states are counted down to −12 eV, or −17 for Dy 5d and Si 3p. A shell may have gaps between its marks, so its centre is a mean and needn't be a level. Weight in a distant band can pull a mark far out, and the centre too.", "Densities of states are of both spins, and are converged to about 5%, except beside narrow peaks and in dips. Those at the Fermi level are averaged over about 0.1 eV, so beside a steep edge they take in its tail.", "The rest of the states lies in shells that aren't named, such as most elements' outer s, or in no orbital, as between the atoms. Most metals' empty p shells aren't projected on, so their neighbours' counts and shares take in part of that weight.", "The d shell of Dy is wide enough to take in part of the neighbours' states, so its weight in the filled states and at the Fermi level can be too high.", "These states are calculated without spin–orbit coupling, which would split Au 5d.", "The remaining notes are on the crystal's structure and ground state.", "Dy is calculated as trivalent, with its 4f electrons held in the core, so their moment and levels are left out. Its PAW file is pslibrary's, regenerated with an added f projector that was set by agreement with VASP.", "The ground state's values with spin–orbit coupling are our DFT code's without it, plus the changes that VASP finds in r²SCAN, since our DFT code can't add it with our PAW files that hold 4f electrons in the core."], "values": {"filled_shells": {"Dy 5d": {"electrons_per_atom": 2.2, "centre_eV": -3.12, "lower_mark_eV": -8.6, "upper_mark_eV": -0.5}, "Au 5d": {"electrons_per_atom": 9.6, "centre_eV": -5.94, "lower_mark_eV": -7.6, "upper_mark_eV": -3.7}, "Si 3p": {"electrons_per_atom": 3.2, "centre_eV": -4.43, "lower_mark_eV": -8.2, "upper_mark_eV": -1.2}}, "states_at_the_fermi_level_per_eV_per_atom": 0.23, "mean_states_per_eV_per_atom_in_ranges_from_the_fermi_level": {"−1.5 to 0 eV": 0.31, "−0.3 to 0 eV": 0.26, "0 to 0.3 eV": 0.2, "0 to 1.5 eV": 0.28}, "shares_at_the_fermi_level_percent": {"Si 3p": 37, "Dy 5d": 33, "Au 5d": 13, "the rest": 18}, "states_at_the_fermi_level_per_eV_per_atom_of_its_element": {"Dy 5d": 0.37, "Au 5d": 0.074, "Si 3p": 0.21}}, "structure": {"cell": {"a": 4.24, "c": 10.166}, "sites": [["Dy", "2a", 0, 0, 0], ["Au", "4d", 0, 0.5, 0.25], ["Si", "4e", 0, 0, 0.3876]], "relaxed_in": "r²SCAN", "starting_structure": "a measured one from the Crystallography Open Database"}, "ground_state": {"method": "r²SCAN", "program": "our DFT code", "energy_above_hull_meV_per_atom": 7, "magnetic_order_without_4f_moments": "none"}, "notes_on_the_results": {"notes": ["Within 1.5 eV of the Fermi level the density of states, per eV and atom and averaged over about 0.1 eV, is highest (0.46) at −1.40 eV. Within 1.5 eV of the Fermi level it is lowest (0.17) at +0.35 eV."]}, "run_times": {"this_property": ["Our DFT code, r²SCAN single point with density of states (5 atoms, 9×9×9 k-mesh, 17×17×17 k-mesh for the density of states): 26 s on 4 vCPUs (AMD EPYC)."]}}